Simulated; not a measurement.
{"material": "4 layers of GaSe, stacked as AbbA CaaC AbbA BaaB", "series": ["4 layers of GaSe: the stacking changes"], "method": "Plane-wave PAW DFT in VASP, with static nuclei and a dipole correction, for a free-standing stack. It's relaxed in r²SCAN+rVV10 at 480 eV and 12×12 k-points, and again in each of rev-vdW-DF2, optB86b-vdW and LDA, on that method's own lattice. The lattice is the lone layer's. HSE06-D3(BJ) gives single points on the r²SCAN+rVV10 structures, at 350 eV and 6×6 k-points. Levels are generalised Kohn–Sham ones, on the mesh and the lines of symmetry, or for HSE06 on its mesh and at the main method's edges and valleys. Spin–orbit coupling is left out unless it's named, and starts with spin were tried in r²SCAN+rVV10. Each layer's type of structure is assumed, and it may never have been made in that form. The stacking is chosen, and keeps its threefold symmetry. It needn't be the lowest. The FFT grids are set by hand, so that compared runs share them, and VASP warns wherever one is under its accurate size.", "definitions": "A stacking's letters are its planes' sites from the bottom, with capitals for the anions and a space between layers. Two layers are parallel if the sites run the same way from the first plane of each to its second. The binding energy is against the layers alone on the same lattice, per area of one interface, and a spacing is between the facing planes of atoms. The potential's step is the electrostatic potential in the vacuum above less that below, and so is positive where the dipole points up. An electron's vacuum level is that much higher below than above. The polarisation is the dipole per area, which is ε₀ times the step. The moved electrons are those that cross the middle of a gap as the layers are put together.", "known_errors": ["Against measurements, r²SCAN+rVV10's mean absolute error, as a share of their mean, is 16% for the steps of BN's and four dichalcogenides' parallel stacks of 2 to 6 layers (chiefly Wang et al., arXiv:2108.07659, and Cao et al., arXiv:2407.20303; 14 values, mostly too low; 18% in changes between like cases, with 13 of 16 the right way; mark met); 0.3% for hexagonal layers' lattice constants, against their bulk crystals' (11 values, mostly too high; 2.2% in changes between like cases, with 53 of 53 the right way; mark met); 1.6% for the distances between layers' middles, against their bulk crystals' (13 values, mostly too high; 3.4% in changes between like cases, with 67 of 67 the right way; mark met). The marks are our own, and were set beforehand.", "r²SCAN+rVV10's steps are 10% off measured ones in bilayers and 20% in thicker stacks, for BN and dichalcogenides. It puts MoS₂'s above those of WS₂, MoSe₂ and WSe₂, where the one study of all four puts it lowest.", "The LDA has no long-range dispersion. Its binding energies in an early sample of bilayers differ from r²SCAN+rVV10's by 34% (144 cases, mostly below, and 50% at worst).", "Band edges and gaps weren't checked against measurements. These methods' gaps, HSE06's included, are usually under a free layer's quasiparticle gap."], "layers": [{"layer": "GaSe", "structure": "of GaSe's type", "r²SCAN+rVV10": {"own_lattice_constant_A": 3.751, "strain_percent": 0.0, "size_of_its_own_step_V": 0.0}}], "each_layer_against_the_one_below": ["parallel", "parallel", "antiparallel"], "lattice_constant_A": {"r²SCAN+rVV10": 3.751, "rev-vdW-DF2": 3.783, "optB86b-vdW": 3.773, "LDA": 3.706}, "binding_energy_meV_per_A2": {"r²SCAN+rVV10": 15.02, "LDA": 8.85}, "spacings_from_the_bottom_A": {"r²SCAN+rVV10": [3.309, 3.302, 3.33], "rev-vdW-DF2": [3.21, 3.206, 3.24], "optB86b-vdW": [3.212, 3.209, 3.245], "LDA": [3.097, 3.095, 3.144]}, "potential's_step_mV": {"r²SCAN+rVV10": -1.4, "rev-vdW-DF2": -0.2, "optB86b-vdW": 0.4, "LDA": -0.3, "HSE06-D3(BJ)": -1.4}, "methods_agree_on_its_sign": "too small to tell", "polarisation_pC_per_m": {"r²SCAN+rVV10": -0.012, "rev-vdW-DF2": -0.002, "optB86b-vdW": 0.004, "LDA": -0.003, "HSE06-D3(BJ)": -0.012}, "rise_of_the_mean_potential_at_the_atoms_from_each_layer_to_the_next_mV": {"r²SCAN+rVV10": [25.5, -18.8, -7.1], "rev-vdW-DF2": [38.5, -25.9, -12.3], "rev-vdW-DF2 with spin–orbit coupling": [38.6, -25.9, -12.4], "optB86b-vdW": [36.5, -25.1, -11.0], "LDA": [43.3, -33.4, -9.4], "HSE06": [23.7, -16.1, -8.4]}, "electrons_moved_up_across_each_gap_1e12_per_cm2": {"r²SCAN+rVV10": [-0.72, 0.67, 0.04]}, "gap_eV": {"r²SCAN+rVV10": 1.716, "rev-vdW-DF2": 1.028, "rev-vdW-DF2 with spin–orbit coupling": 1.01, "optB86b-vdW": 1.118, "LDA": 1.201, "HSE06": 2.129}, "valence_and_conduction_edges_against_the_vacuum_above_eV": {"r²SCAN+rVV10": [-5.501, -3.785], "rev-vdW-DF2": [-5.437, -4.409], "rev-vdW-DF2 with spin–orbit coupling": [-5.414, -4.404], "optB86b-vdW": [-5.407, -4.289], "LDA": [-5.342, -4.141], "HSE06": [-5.736, -3.607]}, "their_places": {"r²SCAN+rVV10": ["0.07 of the way from Γ to K, with 14%, 36%, 36% and 14% on the layers from the bottom", "Γ, with 19%, 32%, 31% and 18% on the layers from the bottom"], "rev-vdW-DF2 with spin–orbit coupling": ["0.11 of the way from Γ to K, with 15%, 35%, 35% and 14% on the layers from the bottom", "Γ, with 21%, 29%, 29% and 21% on the layers from the bottom"], "HSE06": ["0.08 of the way from Γ to M, with 14%, 36%, 36% and 13% on the layers from the bottom", "Γ, with 19%, 32%, 31% and 18% on the layers from the bottom"]}, "r²SCAN+rVV10_structure": {"cell_A": [[3.2484, -1.8754, 0.0], [3.2484, 1.8754, 0.0], [0.0, 0.0, 43.0]], "fractional_positions": {"Se": "0.0000 0.0000 0.1632; 0.0000 0.0000 0.2739; 0.6667 0.6667 0.3508; 0.6667 0.6667 0.4615; 0.0000 0.0000 0.5383; 0.0000 0.0000 0.6489; 0.3333 0.3333 0.7264; 0.3333 0.3333 0.8370", "Ga": "0.3333 0.3333 0.1903; 0.3333 0.3333 0.2468; 0.0000 0.0000 0.3779; 0.0000 0.0000 0.4344; 0.3333 0.3333 0.5653; 0.3333 0.3333 0.6219; 0.0000 0.0000 0.7534; 0.0000 0.0000 0.8100"}}, "run_times": ["r²SCAN+rVV10 relaxation in VASP, 2 runs (4 atoms): 342 to 407 s each on 8 vCPUs (AMD EPYC).", "r²SCAN+rVV10 relaxation in VASP (16 atoms): 1,783 s on 32 vCPUs (AMD EPYC).", "r²SCAN+rVV10 relaxation in VASP (4 atoms): 218 s on 16 vCPUs (AMD EPYC).", "r²SCAN+rVV10 single point and bands in VASP (16 atoms): 570 s on 32 vCPUs (AMD EPYC).", "rev-vdW-DF2 relaxation in VASP, 2 runs (4 atoms): 113 to 240 s each on 8 vCPUs (Intel Xeon).", "rev-vdW-DF2 relaxation in VASP (16 atoms): 883 s on 16 vCPUs (AMD EPYC).", "rev-vdW-DF2 single point and bands in VASP (16 atoms): 320 s on 32 vCPUs (AMD EPYC).", "rev-vdW-DF2 single point and bands with spin–orbit coupling in VASP (16 atoms): 1,421 s on 32 vCPUs (AMD EPYC).", "optB86b-vdW relaxation in VASP, 2 runs (4 atoms): 100 to 213 s each on 8 vCPUs (AMD EPYC, Intel Xeon).", "optB86b-vdW relaxation in VASP (16 atoms): 812 s on 16 vCPUs (AMD EPYC).", "optB86b-vdW single point and bands in VASP (16 atoms): 289 s on 32 vCPUs (AMD EPYC).", "LDA relaxation in VASP, 2 runs (4 atoms): 64 to 106 s each on 8 vCPUs (AMD EPYC, Intel Xeon).", "LDA relaxation in VASP (16 atoms): 851 s on 16 vCPUs (AMD EPYC).", "LDA single point and bands in VASP (16 atoms): 280 s on 32 vCPUs (AMD EPYC).", "r²SCAN+rVV10 single points with spin in VASP (16 atoms): 1,658 s on 32 vCPUs (AMD EPYC).", "r²SCAN+rVV10 single points of the layers, together and alone, in VASP (16 atoms): 2,151 s on 32 vCPUs (AMD EPYC).", "HSE06-D3(BJ) single point in VASP (16 atoms): 2,073 s on 32 vCPUs (AMD EPYC)."]}